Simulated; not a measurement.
{"formula": "TaTe2", "space_group": "R3m", "property": "surface energy and work function", "of": {"face": "(0 0 0 1)", "terminations": ["Te, with Ta at 1.81 Å beneath it as cut", "Te, with Ta at 1.82 Å beneath it as cut"]}, "method": {"name": "r²SCAN+rVV10 on a slab", "program": "dft", "known_error": "In our r²SCAN tests on four faces of Fe and Ni, work functions were 0.25 to 1.0 eV too low, and Fe's mean surface energy matched measurement; other magnets' are untested."}, "notes": ["The slab was started in the crystal's magnetic order, and no other was tried at the face.", "The surface stress is rough: in our test on one face of a metal, it went from 0.8 to 1.9 N/m with the mesh and the thickness.", "Layers, chains or molecules can stay where the learned potential left them, with forces under the limit, so the outer atoms' moves are unsure.", "The moments are sizes, for each element's outermost atoms, however deep those lie. Each is within a sphere whose radius is about 0.4 of its atom's shortest bond, so a change in that bond at the face changes the value by that alone.", "The cut breaks no bond between nearest neighbours.", "The slab's two sides differ, so its energy and stress are their means, and any pair of numbers is in the order of the terminations.", "The slab is bare and stoichiometric. A learned potential (PET-OMat) chose its cut and starting positions, from which r²SCAN+rVV10 relaxed it, with its middle held. A reconstruction may have been missed, and no other thickness was tried.", "The values leave out spin–orbit coupling.", "The remaining notes are on the crystal's structure and ground state.", "The magnetic orders were compared without spin–orbit coupling, which is strong on Ta, and can change which is lowest.", "r²SCAN+rVV10 can choose the wrong magnetic order, or give one to a crystal that really has none."], "caution": "The crystal's structure or ground state is in some doubt; see the notes after the results.", "structure": {"cell": {"a": 3.687, "c": 21.076}, "sites": [["Ta", "3a", 0, 0, 0], ["Te", "3a", 0, 0, 0.2473], ["Te", "3a", 0, 0, 0.4197]], "relaxed_in": "r²SCAN+rVV10", "starting_structure": "a calculated one from the Alexandria database", "slab": {"atoms": 24, "thickness_A": 14.1, "surface_cell": {"a": 3.7, "b": 12.74, "gamma": 90.0}}}, "values": {"mean_surface_energy_J_per_m2": 0.19, "cleavage_energy_meV_per_A2": 23.9, "work_function_eV": [5.12, 5.14], "mean_tensile_surface_stress_averaged_over_directions_N_per_m": 0.0, "outer_atoms_move_out_from_slab_middle_A": [{"Te": 0.0}, {"Te": 0.0}], "moment_within_spheres_of_topmost_atoms_μB": [{"Ta": {"least": 0.16, "greatest": 0.47}}, {"Ta": {"least": 0.16, "greatest": 0.47}}], "their_moment_within_spheres_in_the_crystal_μB": [{"Ta": {"least": 0.15, "greatest": 0.46}}, {"Ta": {"least": 0.15, "greatest": 0.46}}]}, "ground_state": {"method": "r²SCAN+rVV10", "program": "dft", "energy_above_hull_meV_per_atom": 21, "magnetic_order": "antiferromagnetic"}, "notes_on_the_results": {"notes": ["The slab has a gap of 0.12 eV, at whose middle the Fermi level is taken.", "The remaining notes are on the crystal's structure and ground state.", "The crystal lies 21 meV per atom above another structure of this formula, one from the Materials Project in space group C2/m.", "In its magnetic order, a distortion strains the crystal by up to 0.3% and shifts atoms by up to 0.01 Å, which is averaged out in the structure that is given.", "Calculated moments can open a gap as narrow as this crystal's in one that is really a metal, as r²SCAN's do in TaSe₂, though a real gap may also be wider."]}, "run_times": {"this_property": ["The learned potential PET-OMat, first guess at the structure, which DFT may not use (12 atoms): 6 s on 4 vCPUs (Intel Xeon).", "The learned potential PET-OMat, screening and relaxations of candidate slabs (at most 96 atoms, 12 faces): 2.6 min on 16 vCPUs (Intel Xeon).", "r²SCAN+rVV10 relaxation in a fixed cell (24 atoms, 30 k-points, spin-polarised, cell with vacuum, 4 steps): 83 s on 16 vCPUs (Intel Xeon).", "r²SCAN+rVV10 single point, 2 runs (spin-polarised): 63 s (24 atoms, 75 k-points, cell with vacuum) and 3.7 min (12 atoms, 750 k-points) on 16 vCPUs.", "r²SCAN+rVV10 single point with band energies (24 atoms, 75 k-points, bands at 21 k-points, spin-polarised, cell with vacuum): 2.7 min on 16 vCPUs (Intel Xeon).", "Together these used 3.1 vCPU-hours."]}}